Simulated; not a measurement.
{"formula": "CsIn2Cl3", "space_group": "Pmc2_1", "property": "relaxed structure and formation energy", "method": {"name": "r²SCAN+rVV10", "program": "dft"}, "notes": ["A learned potential took the relaxation's first steps, and DFT finished it. No distortion of lower symmetry was looked for, except any that an order of spins or orbitals brings, so the crystal may be unstable against one.", "The hull is built from a list of measured and predicted phases of these elements, in the same method. Most of those were relaxed by a learned potential and then loosely by DFT, which in a few left the potential's cell as it was.", "A label such as In1 counts that element's sites, in the structure's order.", "The formation energy is relative to bcc Cs, fcc In and Cl₂ molecules.", "Our list of phases has no other structure of this formula, so none was compared.", "The gap of a halide in r²SCAN+rVV10 is typically 25 to 35% too narrow, by our tests."], "values": {"formation_energy_eV_per_atom": -1.419, "energy_above_hull_meV_per_atom": 92, "cohesive_energy_eV_per_atom": 3.09, "band_gap_eV": 1.88, "gap_is_direct": false, "least_direct_gap_eV": 2.41, "density_g_per_cm3": 3.98, "volume_Å3_per_atom": 32.58, "magnetic_order": "none", "dimensions_of_bonding": 3, "is_polar": true, "nearest_neighbours_Å": {"In–Cl": 2.66, "Cs–Cl": 3.41}, "neighbours": {"Cs": "7 Cl (1 at 3.41, 2 at 3.45 and 4 at 3.49 Å)", "In1": "5 Cl (2 at 3.03, 1 at 3.14 and 2 at 3.32 Å) and 2 In at 3.32 Å [1 more Cl at 3.76 Å]", "In2": "3 Cl (1 at 2.66 and 2 at 2.87 Å) and 2 In at 3.32 Å [InCl₃, with angles of 89 and 95°]", "Cl1": "3 In (2 at 2.87 and 1 at 3.14 Å) and 1 Cs at 3.41 Å", "Cl2": "2 In at 3.03 Å (88° apart) and 4 Cs at 3.49 Å", "Cl3": "3 In (1 at 2.66 and 2 at 3.32 Å) and 2 Cs at 3.45 Å"}, "lowest_mixture_of_other_formulas": [{"formula": "Cs3In2Cl9", "space_group": "R-3c", "share_of_atoms": 0.778, "formation_energy_eV_per_atom": -1.942, "structure_is_from": "the Materials Project"}, {"formula": "In", "share_of_atoms": 0.222}], "energy_above_that_mixture_meV_per_atom": 92}, "structure": {"cell": {"a": 4.225, "b": 11.009, "c": 8.406}, "sites": [["Cs", "2a", 0, 0.1006, 0], ["In", "2a", 0, 0.2836, 0.4653], ["In", "2b", 0.5, 0.4856, 0.9238], ["Cl", "2a", 0, 0.3962, 0.1221], ["Cl", "2b", 0.5, 0.115, 0.3297], ["Cl", "2b", 0.5, 0.2743, 0.7691]], "relaxed_in": "r²SCAN+rVV10", "before_relaxation": {"source": "a calculated one from the Alexandria database", "space_group": "Pmc2_1", "cell": {"a": 4.319, "b": 11.493, "c": 8.53}, "sites": [["Cs", "2a", 0, 0.1104, 0], ["In", "2a", 0, 0.2787, 0.4646], ["In", "2b", 0.5, 0.4826, 0.9173], ["Cl", "2a", 0, 0.3991, 0.1216], ["Cl", "2b", 0.5, 0.1092, 0.3394], ["Cl", "2b", 0.5, 0.2739, 0.7599]]}}, "notes_on_the_results": {"notes": ["Through its 5 Cl, In1 shares edges with 2 In, and corners with 4 In (In–Cl–In 110 to 132°). Through its 3 Cl, In2 shares corners with 6 In (In–Cl–In 95 to 132°). That count leaves out Cs.", "The relaxed crystal is itself among the listed phases, one from Alexandria.", "No moments survive from a start with parallel spins.", "The band gap is indirect, from a point near k = (0.12, 0, 0) to the zone-boundary point k = (0.5, 0.5, 0). The least direct gap lies at Γ. Here k is in the reciprocal axes of the conventional cell."], "on_the_method": {"known_error": "On compounds with a large volume per atom in our tests, it missed measured formation enthalpies by 0.06 eV per atom and volumes by 1.7% on average. Its competing phases and elements may have used any of our builds. Put on one zero, their energies agreed within 0.13 meV per atom in nine of ten, but about one magnetic run in fifty ended in another state."}}, "run_times": {"relaxation_and_ground_state": ["The learned potential PET-MAD, first guess at the structure, which DFT may not use (12 atoms): 10 s on 4 vCPUs (Intel Xeon).", "r²SCAN+rVV10 single point (12 atoms, 30 k-points, spin-polarised): 18 s on 4 vCPUs (Intel Xeon).", "r²SCAN+rVV10 relaxation, 2 runs (12 atoms): 13 s (120 k-points, 2 steps) and 17 s (30 k-points, 9 steps) on 16 vCPUs (Intel Xeon).", "r²SCAN+rVV10 single point with band energies (12 atoms, 30 k-points, bands at 67 k-points): 13 s on 16 vCPUs (Intel Xeon).", "r²SCAN+rVV10 single point with band energies (12 atoms, 30 k-points, bands at 22 k-points): 21 s on 4 vCPUs (Intel Xeon).", "Together these used 15 vCPU-minutes."]}}